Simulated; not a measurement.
{"formula": "C2H8Br2Si2", "space_group": "Pbca", "property": "relaxed structure and formation energy", "method": {"name": "r²SCAN+rVV10", "program": "dft", "known_error": "On molecular and organic crystals with hydrogen in our tests, none with a Hubbard U, it put 14 formation energies 0.1 eV per atom below their measured enthalpies, and made volumes 5% too small, on average. Its competing phases and elements may have used any of our builds. Put on one zero, their energies agreed within 0.13 meV per atom in nine of ten, but about one magnetic run in fifty ended in another state."}, "notes": ["The hull is built from a list of measured and predicted phases of these elements, in the same method. Most of those were relaxed by a learned potential and then loosely by DFT, which in a few left the potential's cell as it was.", "The formation energy leaves out zero-point energy, which matters with so much hydrogen.", "The cohesive energy is relative to free atoms, and not to free molecules.", "An organic compound can lie far above the hull and still keep, since its bonds change only over high barriers.", "The groups are judged by their atoms' distances, and leave out bonds to metals.", "A label such as H1 counts that element's sites, in the structure's order.", "Our list of phases has no other structure of this formula, so none was compared.", "In a crystal of molecules, the gap in r²SCAN+rVV10 was typically 35 to 45% narrower than by G₀W₀ in our tests."], "structure": {"cell": {"a": 7.876, "b": 9.843, "c": 9.869}, "sites": [["Si", "8c", 0.0395, 0.1907, 0.127], ["C", "8c", 0.073, 0.0518, 0.0016], ["H", "8c", 0.0904, 0.0988, 0.9019], ["H", "8c", 0.1249, 0.7613, 0.39], ["H", "8c", 0.1816, 0.2112, 0.636], ["H", "8c", 0.1936, 0.0022, 0.026], ["Br", "8c", 0.0244, 0.0907, 0.3324]], "relaxed_in": "r²SCAN+rVV10", "before_relaxation": {"source": "a measured one from the Crystallography Open Database", "space_group": "Pbca", "cell": {"a": 8.104, "b": 9.975, "c": 9.986}, "sites": [["Si", "8c", 0.0369, 0.1856, 0.1288], ["C", "8c", 0.0706, 0.0516, 0.0031], ["H", "8c", 0.084, 0.092, 0.914], ["H", "8c", 0.104, 0.75, 0.389], ["H", "8c", 0.156, 0.22, 0.64], ["H", "8c", 0.174, 0.008, 0.02], ["Br", "8c", 0.0222, 0.0883, 0.3302]]}}, "values": {"formation_energy_eV_per_atom": -0.263, "energy_above_hull_meV_per_atom": 80, "cohesive_energy_eV_per_atom": 3.6, "band_gap_eV": 5.18, "gap_is_direct": false, "least_direct_gap_eV": 5.21, "density_g_per_cm3": 2.15, "volume_Å3_per_atom": 13.66, "magnetic_order": "none", "covalent_groups_of_non_metals_per_formula_unit": {"C2H8Br2Si2": 1}, "dimensions_of_bonding": 0, "is_polar": false, "nearest_neighbours_Å": {"C–H": 1.09, "Si–H": 1.48, "Si–Br": 2.26}, "neighbours": {"Si": "2 H at 1.48 Å (111° apart), 1 C at 1.86 Å and 1 Br at 2.26 Å (C–Si–Br 107°) [SiH₂CBr tetrahedron, angles 105 to 114°]", "C": "2 H at 1.09 and 1.10 Å (106° apart), 1 C at 1.54 Å and 1 Si at 1.86 Å (C–C–Si 113°)", "H1 and H4": "1 C at 1.09 to 1.10 Å", "H2 and H3": "1 Si at 1.48 Å", "Br": "1 Si at 2.26 Å"}, "lowest_mixture_of_other_formulas": [{"formula": "CH4", "space_group": "I-43m", "share_of_atoms": 0.714, "formation_energy_eV_per_atom": -0.258, "structure_is_from": "the Materials Project"}, {"formula": "SiBr4", "space_group": "Pa-3", "share_of_atoms": 0.179, "formation_energy_eV_per_atom": -0.888, "structure_is_from": "the Materials Project"}, {"formula": "Si", "share_of_atoms": 0.107}], "energy_above_that_mixture_meV_per_atom": 80}, "measured": ["Measured at 195 K: a = 8.104 Å, b = 9.975 Å and c = 9.986 Å (Mitzel et al., Acta Crystallographica C, 1996; COD 2004707). The relaxed volume is 5.2% smaller. In the measured cell, the relaxed fractional coordinates put every atom but H within 0.06 Å of its measured place, and every H within 0.23 Å. A measured place of H is often rough, above all where it was found with X-rays, which hardly see H and put it too near the atom that it is bonded to.", "Measured: volume 14.41 Å³/atom (195 K, diffraction)."], "notes_on_the_results": {"notes": ["DFT reaches this structure both by itself and after a learned potential has taken the relaxation's first steps. No distortion of lower symmetry was looked for, except any that an order of spins or orbitals brings, so the crystal may be unstable against one.", "Its volume ends 5% smaller than in the measured structure from which it began. The calculation leaves out thermal and zero-point expansion.", "The strongest bonds, judged by their lengths, form separate Si₂C₂H₈Br₂ groups, and the shortest contact between those is H–H at 2.56 Å. Between atoms other than H it is Si–Br at 3.62 Å.", "The formation energy is relative to diamond Si, graphite, H₂ molecules and solid Br₂.", "The relaxed crystal is itself among the listed phases, and the Materials Project or the COD lists a sample in its space group.", "No moments survive from a start with parallel spins.", "The band gap is indirect, from a point near k = (0.36, 0, 0.01) to Γ. At their nearest, the two edges' k-points lie 0.29 Å⁻¹ apart. The least direct gap lies at a point near k = (0.26, 0, 0). Here k is in the reciprocal axes of the conventional cell."]}, "run_times": {"relaxation_and_ground_state": ["The learned potential PET-MAD, first guess at the structure, which DFT may not use (56 atoms): 23 s on 4 vCPUs (AMD EPYC).", "r²SCAN+rVV10 single point, 2 runs (56 atoms, 3×3×3 k-mesh, spin-polarised): 9 to 14 s each on 16 vCPUs (AMD EPYC).", "r²SCAN+rVV10 relaxation, 4 runs (56 atoms): from 9 s (3×3×3 k-mesh, 2 steps) to 27 s (3×3×3 k-mesh, 11 steps) on 16 vCPUs (AMD EPYC), summing to 64 s.", "r²SCAN+rVV10 single point with band energies, 3 runs (56 atoms, 3×3×3 k-mesh): from 9 s (bands at 15 k-points) to 18 s (bands at 48 k-points) on 16 vCPUs (AMD EPYC), summing to 42 s.", "Together these used 36 vCPU-minutes."]}}